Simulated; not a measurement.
{"formula": "C19H20O", "space_group": "Cmc2_1", "property": "point defect", "of": {"defect": "F on O's site"}, "method": {"name": "DD-RSH-CAM supercell at one k-point, with the atoms held where r²SCAN+rVV10 left them after a search in PBEsol, and corrected for its size", "program": "VASP 6.6.1, with our DFT code for the band gap and the permittivities, and pydefect 0.10.1 for the correction", "known_error": "Seventeen donors' levels were 0.19 eV from measured ones on average, but the six deeper than 0.1 eV were 0.4 off and the worst 1.7."}, "notes": ["Charges from +1 to −1 were calculated, in a supercell of 160 atoms whose images lie 12.3 Å apart. There, at one mean-value k-point, away from Γ, VASP relaxed eleven defect structures with PBEsol, and then, with r²SCAN+rVV10, the best at each charge that the defect held. A relaxation stops, often at its first step in the second functional, once it is predicted to gain under 4 meV more in the first or 8 meV in the second, and that gain is counted. One that runs out of steps may have up to 50 meV left. The size correction (after Kumagai and Oba) uses a static permittivity of 2.7 to 3.9 by axis.", "Only the nearest neighbours are listed, so longer bonds may be left out.", "The remaining notes are on the crystal's structure and ground state.", "In a crystal of molecules, the gap in r²SCAN+rVV10 was typically 35 to 45% narrower than by G₀W₀ in our tests."], "caution": "Some of these results are doubtful; see the notes after them.", "structure": {"cell": {"a": 13.526, "b": 14.812, "c": 7.113}, "sites": [["C", "4a", 0, 0.1376, 0], ["C", "4a", 0, 0.1933, 0.1802], ["C", "4a", 0, 0.1878, 0.8101], ["C", "4a", 0, 0.2919, 0.7933], ["C", "4a", 0, 0.3194, 0.5855], ["C", "8b", 0.0538, 0.394, 0.0352], ["C", "8b", 0.087, 0.3336, 0.8963], ["C", "8b", 0.092, 0.0769, 1.0014], ["C", "8b", 0.1211, 0.4402, 0.1473], ["C", "8b", 0.1871, 0.3198, 0.8663], ["C", "8b", 0.2215, 0.4259, 0.1174], ["C", "8b", 0.2546, 0.3668, 0.9782], ["H", "4a", 0, 0.147, 0.2999], ["H", "4a", 0, 0.3929, 0.5741], ["H", "8b", 0.0654, 0.2358, 0.1929], ["H", "8b", 0.0653, 0.2931, 0.5145], ["H", "8b", 0.0926, 0.0324, 0.8796], ["H", "8b", 0.0897, 0.0349, 0.127], ["H", "8b", 0.0968, 0.4861, 0.2567], ["H", "8b", 0.1603, 0.1164, 1.0032], ["H", "8b", 0.1666, 0.1427, 0.4582], ["H", "8b", 0.2129, 0.2733, 0.7588], ["H", "8b", 0.2255, 0.0387, 0.704], ["O", "4a", 0, 0.1428, 0.6672]], "relaxed_in": "r²SCAN+rVV10", "starting_structure": "a measured one from the Crystallography Open Database"}, "values": {"host_band_gap_eV": 5.97, "stable_charges": [1, 0, -1], "transition_levels": [{"charges": "+1/0", "above_valence_band_eV": 1.54, "below_conduction_band_eV": 4.43}, {"charges": "0/-1", "above_valence_band_eV": 5.57, "below_conduction_band_eV": 0.4}]}, "ground_state": {"method": "r²SCAN+rVV10", "program": "our DFT code", "energy_above_hull_meV_per_atom": 128, "magnetic_order": "none"}, "notes_on_the_results": {"notes": ["VASP then ran DD-RSH-CAM on three of the defect's structures and on the perfect cell, with the atoms held. Those are the states that were stable in r²SCAN or might become so, and the hybrid hasn't tested any other charge. The valence-band top is the perfect cell's highest level, moved by r²SCAN's step from its k-point to the true top, and the gap of 6.0 eV is DD-RSH-CAM's by our DFT code. DD-RSH-CAM's share of exact exchange falls from 100% at short range to 36% at long range, which is the inverse of the crystal's electronic permittivity, and is half way between at 0.4 Å.", "As the Fermi level rises through the gap, the defect's charge goes from +1 to 0, then −1. (+1/0) lies 1.54 eV above the valence-band top and 4.43 eV below the conduction-band bottom. (0/−1) lies 5.57 eV above the valence-band top and 0.40 eV below the conduction-band bottom.", "Counting from the valence-band top, the study from r²SCAN+rVV10's energies, in HSE06's gap of 4.4 eV, has (+1/0) at 0.88 eV. That puts (+1/0) 3.50 eV below HSE06's conduction-band bottom.", "At a charge of +1, it has 1 C at 1.33 Å, where O had 1 C at 1.22 Å, and lies 0.3 Å off the site. At a charge of 0, with one unpaired electron and 67% of the atoms' spin on one C, it has 1 C at 1.40 Å, where O had 1 C at 1.22 Å. At a charge of −1, it has 1 C at 1.50 Å, where O had 1 C at 1.22 Å, and lies 0.4 Å off the site, and 6 H atoms have moved 0.7 to 0.8 Å off their sites.", "At a charge of +1, DD-RSH-CAM leaves a force of 2.0 eV/Å, net of any in the perfect cell, on an atom, so that state might gain up to some tenths of an eV by relaxing.", "In the study in r²SCAN, the last electron at a charge of −1 is bound hardly more deeply, if at all, than one that traps itself in the perfect crystal, which gains 0.19 eV with its self-interaction avoided. So it may belong or pass to the host, and that charge may not be stable. In our tests on nine oxides of Zn, Cd or main-group metals, DD-RSH-CAM's gap was always wider than the measured one, by 0.7 eV on average. So this gap may be too wide, and levels may lie nearer one edge or both than is given.", "The remaining notes are on the crystal's structure and ground state.", "Its volume ends 7% smaller than in the measured structure from which it began. The calculation leaves out thermal and zero-point expansion."]}, "run_times": {"this_property": ["Our DFT code, r²SCAN DFPT permittivity and Born charges with their ground state (80 atoms, 16 k-points, further k-points of its own for the field's response): 38 s on 16 vCPUs (Intel Xeon).", "Our DFT code, RPA@r²SCAN dielectric matrix at one q-point with its ground state (80 atoms, 2 k-points, 2,973 empty bands, 100 eV screening cutoff): 8.4 min on 16 vCPUs (Intel Xeon).", "Our DFT code, DD-RSH-CAM single point (80 atoms, 8 k-points): 2.2 min on 32 vCPUs (Intel Xeon).", "Our DFT code, DD-RSH-CAM's screened stand-in single point with band energies (80 atoms, 8 k-points, bands at 4 k-points): 5.5 min on 32 vCPUs (Intel Xeon).", "Our DFT code, r²SCAN single point, 2 runs (80 atoms): 11 s (16 k-points) and 26 s (54 k-points) on 16 vCPUs (AMD EPYC).", "Our DFT code, r²SCAN single point with band energies, 3 runs (80 atoms): from 16 s (16 k-points, bands at 28 k-points) to 32 s (16 k-points, bands at 41 k-points) on 16 vCPUs, summing to 75 s.", "Our DFT code, HSE06 single point with band energies (80 atoms, 8 k-points, bands at 3 k-points): 2.8 min on 32 vCPUs (AMD EPYC).", "Our DFT code, r²SCAN DFPT Γ-point phonons, permittivity and Born charges with their ground state (80 atoms, 16 k-points, further k-points of its own for the field's response): 3.1 min on 16 vCPUs (AMD EPYC).", "pydefect, finite-size charge corrections, 11 runs: 2 to 4 s each on 4 vCPUs, summing to 29 s.", "Its runs, timed or not, include those on the perfect crystal, and the semilocal search for the defect's structures."]}}